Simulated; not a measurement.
{"formula": "KLaSi(CN2)4", "space_group": "P2_12_12", "property": "dielectric response", "method": {"name": "r²SCAN perturbation theory, at 0 K", "program": "dft", "known_error": "In our tests against measurements, in r²SCAN, electronic permittivities of main-group and closed-shell compounds were typically 4% too high (65 crystals), and static ones under 20 were 4% off (85, mostly measured at room temperature)."}, "notes": ["The indices and the reflectance, at normal incidence, hold well below the gap and above the vibrations, and the polarisability is by Clausius and Mossotti's relation. A single permittivity is a mean over directions, and the single index and the reflectance follow from the mean electronic permittivity. The principal indices are listed lowest first, and the birefringence is their spread.", "Tensors have x along a and y in the plane of a and b, and a Born tensor is that of the atom at its site's listed position, with a row for each direction of the field. An element's sites are numbered in the structure's order.", "The listed frequencies are harmonic, at Γ and transverse, with each degenerate set given once. Stability away from Γ wasn't calculated.", "The static permittivity is for a cell that keeps its shape, so it leaves out any part from a piezoelectric strain.", "The remaining notes are on the crystal's structure and ground state.", "The gap in r²SCAN is typically 20 to 30% too narrow, by our tests."], "structure": {"cell": {"a": 7.581, "b": 9.511, "c": 6.901}, "sites": [["K", "2a", 0, 0, 0.0812], ["La", "2b", 0, 0.5, 0.7409], ["Si", "2b", 0, 0.5, 0.2473], ["C", "4c", 0.1709, 0.2707, 0.3643], ["C", "4c", 0.2141, 0.7, 0.1258], ["N", "4c", 0.0999, 0.3873, 0.4059], ["N", "4c", 0.1365, 0.5858, 0.0873], ["N", "4c", 0.2106, 0.3073, 0.8462], ["N", "4c", 0.2364, 0.1604, 0.3291]], "relaxed_in": "r²SCAN", "starting_structure": "a calculated one from the Materials Project"}, "values": {"static_permittivity": 7.05, "electronic_permittivity": 3.05, "ionic_permittivity": 4.0, "refractive_index": 1.75, "principal_refractive_indices": [1.599, 1.682, 1.939], "birefringence": 0.34, "reflectance_below_the_gap": 0.074, "electronic_polarisability_Å3_per_formula_unit": 24.1, "static_permittivity_tensor": [[6.57, 0, 0], [0, 8.82, 0], [0, 0, 5.76]], "electronic_permittivity_tensor": [[2.83, 0, 0], [0, 3.76, 0], [0, 0, 2.56]], "born_charges_e": [{"site": "K", "mean": 1.15, "tensor": [[1.2, 0.08, 0], [0.1, 1.27, 0], [0, 0, 0.98]]}, {"site": "La", "mean": 4.78, "tensor": [[4.69, -0.25, 0], [0.28, 5.27, 0], [0, 0, 4.38]]}, {"site": "Si", "mean": 3.74, "tensor": [[3.47, -0.11, 0], [0.37, 4.73, 0], [0, 0, 3.04]]}, {"site": "C1", "mean": 1.54, "tensor": [[1.04, -1.99, -0.46], [-1.63, 3.38, 0.79], [-0.31, 0.68, 0.22]]}, {"site": "C2", "mean": 1.46, "tensor": [[1.12, 1.95, 0.36], [1.75, 3.09, 0.64], [0.26, 0.55, 0.17]]}, {"site": "N1", "mean": -2.25, "tensor": [[-1.66, 1.58, 0.15], [1.28, -3.5, -0.32], [0.11, -0.31, -1.6]]}, {"site": "N2", "mean": -2.22, "tensor": [[-1.96, -1.41, -0.01], [-1.47, -3.22, -0.24], [-0.01, -0.23, -1.48]]}, {"site": "N3", "mean": -1.67, "tensor": [[-1.57, 1.33, -0.32], [1.3, -2.73, 0.46], [-0.29, 0.44, -0.73]]}, {"site": "N4", "mean": -1.7, "tensor": [[-1.65, 1.32, 0.3], [1.35, -2.67, -0.55], [0.21, -0.45, -0.78]]}], "infrared_active_frequencies_cm-1": [60, 66, 76, 79, 99, 106, 113, 116, 120, 121, 127, 131, 140, 142, 149, 151, 159, 161, 165, 170, 176, 178, 179, 198, 207, 207, 216, 226, 237, 272, 367, 369, 373, 385, 391, 411, 540, 599, 609, 610, 612, 613, 617, 617, 617, 624, 642, 643, 735, 760, 766, 776, 780, 813, 1339, 1340, 1349, 1354, 1364, 1369, 2157, 2159, 2169, 2173, 2175, 2286], "permittivity_that_each_adds": [0.0, 0.01, 0.12, 0.0, 0.0, 0.03, 0.06, 0.02, 0.04, 0.04, 0.18, 0.16, 0.19, 0.05, 0.0, 0.06, 0.35, 0.05, 0.22, 0.25, 0.22, 0.03, 0.15, 0.36, 0.01, 0.26, 0.03, 0.0, 0.26, 0.0, 0.05, 0.04, 0.0, 0.09, 0.09, 0.0, 0.0, 0.0, 0.0, 0.0, 0.0, 0.01, 0.06, 0.0, 0.0, 0.0, 0.09, 0.0, 0.0, 0.05, 0.0, 0.06, 0.0, 0.08, 0.04, 0.01, 0.0, 0.0, 0.0, 0.0, 0.02, 0.03, 0.0, 0.1, 0.03, 0.0], "other_optical_frequencies_cm-1": [66, 78, 93, 150, 152, 173, 194, 212, 292, 310, 365, 547, 606, 609, 617, 729, 816, 1360, 1368, 2140, 2191], "highest_polar_longitudinal_frequency_cm-1": 2286}, "ground_state": {"method": "r²SCAN", "program": "dft", "energy_above_hull_meV_per_atom": 27, "magnetic_order": "none"}, "notes_on_the_results": {"notes": ["Of the 4.00 that the ions add to the mean permittivity, 0.36 comes from the vibration at 198 cm⁻¹ (kinetic energy 68% N and 19% La) and 0.35 from that at 159 cm⁻¹ (53% N, 23% K and 19% C). The lowest vibration that adds 0.1 or more is at 76 cm⁻¹ (85% K), and adds 0.12. The polar vibrations' mean frequency, weighted by what each adds and taken over inverse squares, is 170 cm⁻¹.", "The lowest optical vibration's kinetic energy is 56% K and 31% N, and the highest one's 67% C and 33% N."]}, "run_times": {"this_property": ["r²SCAN DFPT Γ-point phonons, permittivity and Born charges with their ground state (30 atoms, 24 k-points, further k-points of its own for the field's response): 86 s on 16 vCPUs (AMD EPYC)."]}}